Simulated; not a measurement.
{"formula": "RbGdMnSe3", "space_group": "Cmcm", "property": "magnetic ordering temperature, exchange couplings and magnons", "method": {"name": "r²SCAN linear response, with a classical Monte Carlo", "program": "The DFT code and UppASD 6.0.2", "known_error": "On insulators it came within a fifth of the measured ordering temperature for 10 of 16 in our first test, but within a quarter for only 3 of 11 in a second, where it gave 0.5 to 5 times the measured one."}, "notes": ["These values belong to the calculated collinear order, which may well not be the real one, and another order would have others.", "The spins are turned slightly, with all the electrons free to relax, and the energy is mapped on E = −Σ J e·e over pairs of unit vectors, so a positive J favours parallel spins.", "The response is on a k-mesh of 36 points, with 252 empty bands and a smearing of 0.05 eV.", "The model leaves out anisotropy, which can hold a collinear order against a small gain.", "The Curie–Weiss temperature is much rougher than an ordering temperature, and can have the wrong sign where couplings compete.", "A coupling's neighbours are the number of such pairs that an atom of its first site has, on average.", "For Cr, Mn, Fe and Ni, r²SCAN's couplings are about 1.1 to 1.7 times too strong (judging by Alaei et al., arXiv:2504.15764). Classical spins order too low, which partly hides that in the temperature.", "The remaining notes are on the crystal's structure and ground state.", "Without a U, the gap in r²SCAN+rVV10 of a compound with moments on an open d shell can be several times too narrow.", "r²SCAN+rVV10 can choose the wrong magnetic order, or give one to a crystal that really has none."], "caution": "Some of these results are doubtful; see the notes after them.", "values": {"neel_temperature_K": null, "mean_field_temperature_K": null, "curie_weiss_temperature_K": -152, "model_keeps_the_order": false, "magnon_bandwidth_meV": null, "mean_spins_with_what_they_induce_μB": {"Gd": 6.98, "Mn": 4.86}, "chief_couplings": [{"pair": "Gd–Mn", "distance_Å": 3.52, "neighbours": 4, "spins": "half opposed", "J_meV": -4.3}, {"pair": "Gd–Gd", "distance_Å": 4.2, "neighbours": 2, "spins": "opposed", "J_meV": -0.49}, {"pair": "Gd–Gd", "distance_Å": 5.54, "neighbours": 2, "spins": "opposed", "J_meV": -0.44}, {"pair": "Mn–Mn", "distance_Å": 4.2, "neighbours": 2, "spins": "opposed", "J_meV": -18.6}, {"pair": "Mn–Mn", "distance_Å": 5.66, "neighbours": 2, "spins": "parallel", "J_meV": -4.4}, {"pair": "Mn–Mn", "distance_Å": 7.05, "neighbours": 4, "spins": "opposed", "J_meV": -5.5}, {"pair": "Mn–Mn", "distance_Å": 8.66, "neighbours": 4, "spins": "half opposed", "J_meV": -0.21}]}, "structure": {"cell": {"a": 4.195, "b": 14.967, "c": 11.08}, "sites": [["Rb", "4c", 0, 0.2581, 0.25], ["Gd", "4a", 0, 0, 0], ["Mn", "4c", 0, 0.539, 0.25], ["Se", "4c", 0, 0.9409, 0.25], ["Se", "8f", 0, 0.374, 0.5597]], "relaxed_in": "r²SCAN+rVV10", "starting_structure": "a calculated one from the Open Quantum Materials Database"}, "ground_state": {"method": "r²SCAN+rVV10", "program": "dft", "energy_above_hull_meV_per_atom": 0, "magnetic_order": "antiferromagnetic"}, "notes_on_the_results": {"notes": ["In this calculation it is an insulator.", "All of one atom's couplings add up to: Gd +2.76, Mn +51.7 meV. In such a sum each counts as positive where it favours this order. The model fades them out between 7 and 14 Å, and each sum is of the faded ones, though the chief couplings are given whole. In the model, parallel spins lie 39 meV per spin above this order, with the structure held.", "Cooled in UppASD, the model ends in a spiral or canted state, 0.12 meV per spin below this order. That gain is 0.9% of the cooled state's energy. In that state the Gd–Mn pairs at 3.52 Å that are parallel in this order have a mean cosine of −0.14, and the Gd–Mn pairs at 3.52 Å that are opposed in this order have a mean cosine of −0.14.", "In a classical Monte Carlo (UppASD) the cooled state orders at 69 K, against 196 K in mean field. Since that state isn't the collinear order that was calculated, neither of its temperatures is given as a value. Couplings from small turns may not hold so far from the calculated order, so they suggest only that turning some spins would lower it. In one direction its order has next to no stiffness, since its layers or chains are hardly coupled or since couplings cancel, and a lone layer or chain of such spins never quite orders. So the Monte Carlo's figure is only an estimate: the temperature at which the order spreads across the finite sample that was simulated, or across one of its layers. Whether and where the real crystal orders would depend on its anisotropy and on quantum fluctuations, which are left out.", "With the same couplings, quantum spins that all had one S would have mean-field and Curie–Weiss temperatures (S + 1)/S times as large as these classical ones. But the model's moments differ in size, and if the real spins do too, no such factor holds.", "The remaining notes are on the crystal's structure and ground state.", "In its magnetic order, a distortion shifts atoms by up to 0.01 Å, which is averaged out in the structure that is given."]}, "run_times": {"this_property": ["r²SCAN single point (24 atoms, 24 k-points, spin-polarised, light settings): 16 s on 16 vCPUs (Intel Xeon).", "r²SCAN single point with exchange couplings (24 atoms, 36 k-points, spin-polarised): 17 min on 32 vCPUs (Intel Xeon).", "UppASD, classical Heisenberg Monte Carlo temperature scan with the model's ground state and spin waves (8 spins and 512 couplings per cell, supercells of some thousands of spins): 1.7 min on 16 vCPUs (AMD EPYC).", "Together these used 9.4 vCPU-hours."]}}